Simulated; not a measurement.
{"formula": "CuSbTe", "space_group": "P2_13", "property": "optical response and colour of a metal", "method": {"name": "r²SCAN", "program": "dft", "known_error": "In our tests on 21 metals, its reflectance near 633 nm missed the measured one by 4 percentage points in the median, but by 19 to 28 in copper, TiN and AuAl₂, and in an earlier test by 38 in VN."}, "notes": ["The spectrum is that of independent particles, without local fields or spin–orbit coupling. The free electrons' damping isn't calculated, but taken as 0.1 eV. The transitions between bands are smeared by 0.1 eV, and their lifetimes, which would smooth peaks and dips, are left out.", "A reflectance is a flat surface's at normal incidence, and the colour is that of its mirror reflection in daylight. They and ε are means over polarisations. The film is free-standing and has that mean ε, and the sunlight is AM1.5G. The sphere is far smaller than the wavelength, and a value for a range is a mean over photon energy. The dip is the lowest clear local minimum from 390 to 750 nm, and its place is only rough.", "r²SCAN puts the filled d bands of Cu too high, so any transitions from them begin too low, in a true metal by some tenths of an eV.", "The lowest plasmon is taken as the first energy at which ε₁ rises through zero with an ε₂ under 2, or under 5 if that zero is sharp. The strongest peak of energy loss can lie far higher. Over 8 eV ε₁ often grazes zero, so the plasmon can be many eV wide, and another zero could have counted. Its energy hasn't been tested against measurement."], "caution": "The crystal's structure or ground state is in some doubt; see the notes after the results.", "structure": {"cell": {"a": 6.55}, "sites": [["Cu", "4a", 0.002, 0.002, 0.002], ["Sb", "4a", 0.6279, 0.6279, 0.6279], ["Te", "4a", 0.3751, 0.3751, 0.3751]], "relaxed_in": "r²SCAN", "starting_structure": "a calculated one from the Alexandria database"}, "values": {"unscreened_plasma_energy_of_free_electrons_eV": 2.61, "lowest_plasmon_eV": 16.71, "interband_onset_eV": null, "reflectance_percent": {"450 nm": 63, "550 nm": 60, "633 nm": 55, "650 nm": 56}, "permittivity_at_633_nm": {"ε1": 0.8, "ε2": 23}, "dip_in_reflectance": {"wavelength_nm": 630, "reflectance_percent": 55}, "interband_ε2": {"0.5 eV": 104, "0.75 eV": 65, "1 eV": 43, "1.25 eV": 33, "1.5 eV": 28, "2 eV": 24, "3 eV": 13, "5 eV": 7.4}, "colour_CIELAB": {"L*": 82, "a*": -2, "b*": -4, "C*": 4}, "sunlight_absorbed_by_an_opaque_piece_percent": 37, "daylight_through_a_10_nm_film_percent": 16, "absorption_of_a_small_sphere_in_water_um2_per_um3": {"400 to 700 nm": 13, "700 to 1350 nm": 4.6}, "mean_interband_ε2_from_800_to_2500_nm": 51}, "ground_state": {"method": "r²SCAN", "program": "dft", "energy_above_hull_meV_per_atom": 110, "magnetic_order": "none"}, "notes_on_the_results": {"notes": ["The mean ε₁ first rises through zero at 0.13 eV, but with an ε₂ of 378 that is too damped to count as a plasmon. The lowest zero that is sharp, or has little loss, is the plasmon at 16.71 eV.", "Up to 8 eV, the mean ε₂ of the transitions between bands has a local peak of 9.9 at 3.9 eV. It is already over 1 at 0.3 eV, the lowest energy that is looked at, so no onset is given. A clear window, in which it stays under 1 just above the plasmon, is looked for only where the plasmon lies under 5 eV.", "Between 0.5 and 5 eV, a small sphere of it in water absorbs with its most prominent peak at 3.52 eV, where its cross-section for each volume is 49 μm² per μm³ and ε is −4.0 + 7.7i. By 5 eV that cross-section has risen further, to 70. The sphere's plasmon needs ε₁ near −3.5 and a small ε₂.", "The remaining notes are on the crystal's structure and ground state.", "The crystal lies 110 meV per atom above another structure of this formula, one built by analogy with a form of CuAsTe, in space group Pnma."]}, "run_times": {"this_property": ["r²SCAN single point with independent-particle optics (12 atoms, 250 k-points, 181 bands, k·p interpolation between the k-points): 85 s on 4 vCPUs (AMD EPYC)."]}}